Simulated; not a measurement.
{"film": "amorphous InGaZnO₄ of low density (5.53 g/cm³)", "defect": "an oxygen vacancy", "method": "Plane-wave PAW DFT in VASP 6.6.1, with the potentials In_d, Ga_d_GW, Zn, O and H, at 450 eV, in a periodic amorphous cell of about 72 metal atoms, made self-consistent at the one k-point (¼, ¼, ¼). Each run begins with a rough one in PBEsol, which in a charged cell gives a BRMIX warning, as it starts from neutral atoms. Every run is a single point at a structure that r²SCAN relaxed in our DFT code, in a cell that a learned potential had quenched. A defect's structure is a minimum from a search about one site. It needn't be the lowest there, nor its charge the stable one. The cell has one defect for about 100 O, and a uniform background cancels any charge. Its O are matched to the perfect film's by the least movement, which also names any vacant site, and a distance from the defect is from the nearest of that site and its H. r²SCAN and LAK are meta-GGAs, and HSE06 is a screened hybrid. A shift is a core electron's binding energy, as XPS sees it, less its element's mean in the perfect cell. An initial-state shift has no hole, and is that of the depth of r²SCAN's 1s level, for the metals too. A shift with the hole comes from the cost in total energy of taking an electron from one atom's O 1s, In 3d, Ga 2p or Zn 2p shell and out of the cell, while the valence electrons relax, without spin, and the atoms and the other core electrons are held. That cost less the 1s level's depth is set against its mean over eight O, or two atoms of that metal, drawn at random from the perfect cell, and the difference is added to the initial-state shift. A defect's cell is aligned with the perfect one on the levels of the half of the atoms that lie furthest from the defect. The atoms described are any hydroxyl's O, the nearest metal to any H on metal and, where electrons are trapped, the nearby metal or pair of metals whose spheres gain most s electrons in r²SCAN. Beside an H, those must also match the metals that hold the electrons in our DFT code. If that leaves no O or no metal, the most changed one is added, which is that within 4 Å whose 1s level the defect moves most, up or down. In, Ga and Zn count as bonded to O within 2.65, 2.35 and 2.5 Å, and to H within 2.45, 2.2 and 2.25, and H to O within 1.3.", "film's_making": "The film is modelled by 8 cubic, periodic and stoichiometric cells of 168 atoms, with no surface and no hydrogen of their own. A learned potential cooled each from a melt, at 10 K/ps from 1,900 to 700 K, in a swollen box that it then released, which left it less dense, with wider voids. r²SCAN relaxed the cells to zero pressure, though a cube keeps a shear stress of about 1 GPa, and aged them: it put a vacancy (neutral, and +2) or a proton at each O, or a hydride beside each metal atom, relaxed, undid that and relaxed again, and kept any form that was over 0.04 eV lower with no O–O or metal–metal bond. A wider search can still find lower ones. A sputtered or ALD film isn't made so, and its structure may differ.", "known_errors": "An initial-state shift can have the wrong sign beside a defect: in our first 450 or so defects, r²SCAN's hole added 0.4 to 1.0 eV at a hydroxyl, and took 0.3 to 1.0 eV from a metal with trapped electrons, 0.2 ± 0.1 from a hydride's metal and 0.1 ± 0.2 from an O beside a vacancy. Beside a charged defect that was alone, with no free carriers, the shifts would be roughly 0.2 eV higher for each positive charge and lower for each negative one, which can be 100% of them, and that isn't added. The few drawn atoms leave the zero of the shifts with a hole unsure by about 0.04 eV, or 8% of a shift of 0.5 eV. In five defects' cells, a cutoff of 600 eV or four k-points moved r²SCAN's shifts by at most 0.01 eV, or 2% of their mean size. Between gases, such shifts were within about 5% of those of PySCF with all electrons, though each metal had only two or three gases. No larger cell was tried, and no second code has repeated a film.", "lab_check": "Against hydroxyls' measured O 1s shifts in eight crystalline hydroxides and oxyhydroxides, r²SCAN's were 14% (0.16 eV) off on average, mostly too small, which passes our bar of 25%. LAK's and HSE06's were 12% off. In amorphous InGaZnO₄, ZnGa₂O₄ and ZnAl₂O₄, seven separations of O 1s from a metal's line, less the same in that metal's own oxide, were 92% (0.23 eV) off in r²SCAN, which misses that bar, though the sources themselves scatter by 0.1 to 0.3 eV. The shifts of metal–metal bonds in GaSe and InSe had the right sign and were 33% too small, but are too few for a test. No shift at a vacancy or a hydride was checked.", "series": "XPS shifts: oxygen vacancies in amorphous InGaZnO₄ of low density (5.53 g/cm³)", "cell": {"name": "cell 3, site 84", "atoms_with_no_defect": "In24 Ga24 Zn24 O96", "side_Å": 13.13, "film's_density_g/cm³": 5.53}, "charge": "+2", "metals_about_the_vacant_site_in_the_perfect_film": "In3Ga", "atoms_within_4_Å_of_the_defect_or_described_below,_by_their_numbers_in_this_cell,_xyz_in_Å": "the vacant site: 0.00 0.00 0.00; O 144: -0.49 -1.25 -1.21; Ga 38: -1.96 -0.24 -0.63; In 1: 1.50 -1.69 -0.50; O 139: 1.70 1.21 1.17; In 15: 1.51 1.79 -1.03; In 13: 0.80 -0.34 2.49; O 79: -2.12 1.62 -0.70; O 125: 2.46 -0.11 -1.34; O 152: -1.24 -0.56 2.55; O 160: 1.38 -2.05 1.52; O 98: 0.30 1.67 -2.71; Ga 24: 0.58 2.56 1.93; O 72: 0.51 3.30 0.10; O 143: -3.43 -0.54 0.40; O 106: -2.60 -0.24 -2.48; Ga 37: -1.26 -1.33 -3.10; O 77: -1.30 2.71 2.03; O 133: 0.47 1.47 3.58; In 11: -1.76 3.52 0.10", "about_this_form": ["The film doesn't go back once this defect is undone, so its changes include a lasting rearrangement."], "atoms": [{"line": "O 1s of atom 144", "is": "the most changed O within 4 Å", "neighbours_(and_how_many_O_each_metal_has)": "Ga at 1.87 Å (4 O), Ga at 2.04 Å (4 O), In at 2.16 Å (4 O)", "from_the_defect_Å": 1.81, "in_the_perfect_film": "Ga at 1.86 Å (4 O), Zn at 1.93 Å (4 O), In at 2.05 Å (5 O)", "moved_from_there_Å": 1.38, "initial-state_shift_in_r²SCAN_eV": 0.93, "of_which_the_change_from_the_perfect_film_eV": 1.19, "shift_with_the_hole_eV": {"r²SCAN": 0.81, "LAK": 0.86, "HSE06": 0.86}}, {"line": "In 3d of atom 1", "is": "the most changed metal within 4 Å", "neighbours": "O at 2.04, 2.05, 2.05 and 2.16 Å; nearest metal Zn at 3.21 Å", "from_the_defect_Å": 2.32, "in_the_perfect_film": "O at 2.05, 2.06, 2.10, 2.11 and 2.38 Å; nearest metal Zn at 3.16 Å", "moved_from_there_Å": 0.2, "initial-state_shift_in_r²SCAN_eV": 0.65, "of_which_the_change_from_the_perfect_film_eV": 0.79, "shift_with_the_hole_eV": {"r²SCAN": 0.63, "LAK": 0.6, "HSE06": 0.71}}], "other_atoms_within_4_Å": {"columns": "the atom (and its neighbours), its distance from the defect in Å, its initial-state shift in r²SCAN, and the change in that from the perfect film, in eV", "rows": ["Ga 38 (4 O) 2.07 0.74 0.46", "O 139 (In3Ga) 2.39 0.71 0.51", "In 15 (5 O, was 6 O) 2.56 0.34 0.31", "In 13 (5 O, was 6 O) 2.64 0.20 0.30", "O 79 (InGa2) 2.75 0.04 0.25", "O 125 (In2Ga) 2.81 0.38 0.44", "O 152 (In3) 2.89 -0.07 0.34", "O 160 (In3) 2.90 0.22 0.47", "O 98 (In2Zn) 3.20 -0.30 0.06", "Ga 24 (5 O) 3.26 0.35 0.15", "O 72 (In3Ga) 3.34 0.18 0.22", "O 143 (Ga2Zn) 3.50 0.35 0.20", "O 106 (Ga3) 3.60 0.13 -0.03", "Ga 37 (4 O) 3.61 0.37 0.70", "O 77 (In3Ga) 3.63 0.10 0.19", "O 133 (In3Ga) 3.90 0.17 0.17", "In 11 (6 O) 3.94 0.11 0.19"]}, "initial-state_shifts_in_r²SCAN_of_the_cell's_95_O": {"mean_change_from_the_perfect_film_of_the_12_within_4_Å_eV": 0.33, "greatest_eV": {"here": 1.08, "at_the_same_sites_in_the_perfect_film": 0.8}, "number_over_+0.8_eV": {"here": 3, "at_the_same_sites_in_the_perfect_film": 1}}, "rough_addition_to_the_shifts_beside_the_defect_if_it_were_alone,_with_no_background_or_free_carriers,_as_a_point_charge_in_the_film's_calculated_static_permittivity_eV": 0.46, "mean_seconds_for_one_hole_on_16_vCPUs,_with_the_last_two_starting_from_r²SCAN's_orbitals": {"the start in PBEsol": 239, "r²SCAN": 408, "LAK": 428, "HSE06": 2418}, "run_times": ["r²SCAN ground state, with core levels and field gradients, in VASP, 2 runs (167 to 168 atoms): 796 to 896 s each on 16 vCPUs (AMD EPYC).", "single points with a core hole in r²SCAN, then LAK, then HSE06, in VASP, 2 runs (167 atoms): 3,238 to 3,754 s each on 16 vCPUs (AMD EPYC).", "LAK ground state, with core levels and field gradients, in VASP (167 atoms): 452 s on 16 vCPUs (Intel Xeon).", "HSE06 ground state, with core levels and field gradients, in VASP (167 atoms): 2,420 s on 16 vCPUs (Intel Xeon)."]}